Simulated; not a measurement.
{"formula": "V2Mn3CoGa2", "space_group": "R3m", "property": "magnetic moments under pressure", "method": {"name": "r²SCAN, from cells of slightly less and more volume with the shape and atoms relaxed, at 0 K", "program": "dft", "known_error": "In our tests of r²SCAN on three strongly magnetic metals, the net moment's fall with pressure was within 12% of the measured one in two of them, but three times too small in YFe₂, and in 29 crystals whose d ln m/d ln V was 1 or more, another meta-GGA found no magnetic order in half, and typically differed by a factor of two in the rest."}, "notes": ["r²SCAN can give V, Cr or Mn moments that are too large, or that the real metal lacks, and may then make it far too soft. In one test, on ten metals in which a third or more of the atoms were of those elements and had at least 1 μB, three bulk moduli were 24 to 43% below the measured ones, and the rest within 18%.", "The remaining notes are on the crystal's structure and ground state.", "r²SCAN puts the magnetic metals Cr, Fe and Co too low in energy beside many of their compounds, so one that has been made can seem unstable, most of all where that element is among its competing phases.", "r²SCAN can give a metal moments that are too large, or that the real one lacks, and can choose the wrong order.", "r²SCAN's large moments on Mn made several metals' volumes over 5% too large in our tests."], "structure": {"cell": {"a": 4.237, "c": 20.632}, "sites": [["V", "3a", 0, 0, 0], ["V", "3a", 0, 0, 0.5018], ["Mn", "3a", 0, 0, 0.1251], ["Mn", "3a", 0, 0, 0.3786], ["Mn", "3a", 0, 0, 0.6272], ["Co", "3a", 0, 0, 0.8753], ["Ga", "3a", 0, 0, 0.2497], ["Ga", "3a", 0, 0, 0.754]], "relaxed_in": "r²SCAN", "starting_structure": "a calculated one from the Materials Project"}, "values": {"log_moment_slope_with_log_volume": 1.22, "hydrostatic_bulk_modulus_GPa": 110}, "ground_state": {"method": "r²SCAN", "program": "dft", "energy_above_hull_meV_per_atom": 71, "magnetic_order": "ferrimagnetic"}, "notes_on_the_results": {"notes": ["With 2% less and more volume (steps of 0.02 in ln V), and the shape and atoms relaxed, in the same magnetic order, the pressure changes by +2.26 and −2.15 GPa, which is a bulk modulus of 110 GPa. Each 1% of volume changes a by 0.34% and c by 0.32%.", "The integral of the spin density's size, which is 2.04 μB per atom, changes by −2.54% when squeezed and by +2.33% when stretched, so d ln m/d ln V is 1.22. The net moment changes by −0.120 and +0.079 μB per formula unit."]}, "run_times": {"this_property": ["r²SCAN relaxation in a fixed cell, 5 runs (8 atoms, 864 k-points, spin-polarised): from 33 s (1 step) to 45 s (4 steps) on 16 vCPUs (Intel Xeon), summing to 3.3 min."]}}